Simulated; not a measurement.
{"formula": "ZnS", "space_group": "P6_3mc", "property": "point defect", "of": {"defect": "P on S's site"}, "method": {"name": "HSE06 supercell at one k-point, with the atoms relaxed from where r²SCAN left them after a search in PBEsol, and corrected for its size, with r²SCAN's changes of energy in a larger supercell of 96 atoms", "program": "VASP 6.6.1, with our DFT code for the band gap and the permittivities, and pydefect 0.10.1 for the correction", "known_error": "Only two deep acceptors' levels were checked, which were 0.06 and 0.13 eV deeper than measured; those tests had no larger supercell and no relaxation in the hybrid."}, "notes": ["Charges from +3 to −1 were calculated, in a supercell of 48 atoms whose images lie 9.8 Å apart. There, at one mean-value k-point, away from Γ, VASP relaxed 25 defect structures with PBEsol, and then, with r²SCAN, the best at each charge that the defect held. A relaxation stops, often at its first step in the second functional, once it is predicted to gain under 4 meV more in the first or 8 meV in the second, and that gain is counted. One that runs out of steps may have up to 50 meV left. The size correction (after Kumagai and Oba) uses a static permittivity of 8.2 to 8.8 by axis.", "Only the nearest neighbours are listed, so longer bonds may be left out.", "The remaining notes are on the crystal's structure and ground state.", "The gap in r²SCAN is typically 20 to 30% too narrow, by our tests."], "caution": "Some of these results are doubtful; see the notes after them.", "values": {"host_band_gap_eV": 3.44, "stable_charges": [2, 1, 0, -1], "transition_levels": [{"charges": "+2/+1", "above_valence_band_eV": 0.02, "below_conduction_band_eV": 3.42}, {"charges": "+1/0", "above_valence_band_eV": 0.41, "below_conduction_band_eV": 3.02}, {"charges": "0/-1", "above_valence_band_eV": 0.89, "below_conduction_band_eV": 2.55}], "capture_of_a_carrier": {"charge_before": 0, "captures": "electron", "zero_phonon_line_eV": 2.55, "relaxation_energy_eV": 0.43, "mean_phonon_energy_meV": 33, "huang_rhys_factor": 12.8, "classical_barrier_to_nonradiative_capture_eV": 2.64, "emission_peak_if_radiative_eV": 2.12, "emission_width_at_300_K_eV": 0.37}}, "measured": ["Measured on ZnS (phase not stated): defect level above the valence band 550 meV, or 0.55 eV (for P, acceptor).", "Measured on ZnS (phase not stated): defect level above the valence band 550 meV (for P, acceptor)."], "structure": {"cell": {"a": 3.806, "c": 6.245}, "sites": [["Zn", "2b", "1/3", "2/3", 0], ["S", "2b", "1/3", "2/3", 0.3743]], "relaxed_in": "r²SCAN", "starting_structure": "a measured one from the Crystallography Open Database"}, "ground_state": {"method": "r²SCAN", "program": "our DFT code", "energy_above_hull_meV_per_atom": 0, "magnetic_order": "none"}, "notes_on_the_results": {"notes": ["VASP then relaxed the perfect cell and six of the defect's structures in HSE06, on the same lattice. The perfect cell's atoms hardly moved. The valence-band top is the perfect cell's highest level, moved by r²SCAN's step from its k-point to the true top, and the gap of 3.4 eV is HSE06's by our DFT code.", "With r²SCAN, VASP also relaxed the states that are stable or nearly so in a larger supercell, of 96 atoms whose images lie 12.5 Å apart, and corrected them likewise. That changed their energies by +0.01 eV at +2, −0.02 eV at +1, +0.01 eV at 0 and 0.00 eV at −1. HSE06 wasn't run in that cell, and its energies at those charges are given the same changes.", "As the Fermi level rises through the gap, the defect's charge goes from +2 to +1, then 0, then −1. (+2/+1) lies 0.02 eV above the valence-band top and 3.42 eV below the conduction-band bottom. (+1/0) lies 0.41 eV above the valence-band top and 3.02 eV below the conduction-band bottom. (0/−1) lies 0.89 eV above the valence-band top and 2.55 eV below the conduction-band bottom.", "Counting from the valence-band top, the study from r²SCAN's energies, in the same gap, has (+2/+1) at 0.11 eV; (+1/0) at 0.25 eV; (0/−1) at 0.95 eV.", "At a charge of −1, it has 4 Zn at 2.28 Å, where S had 4 Zn at 2.33 Å. At a charge of 0, with one unpaired electron and 45% of the atoms' spin on one P, it has 4 Zn at 2.30 to 2.48 Å, where S had 4 Zn at 2.33 Å. At a charge of +1, it has 1 S at 2.21 Å and 3 Zn at 2.28 to 2.34 Å, where S had 4 Zn at 2.33 Å (of which 1 Zn is now 3.51 Å away), and lies 0.8 Å off the site, and one S atom has moved 0.9 Å towards the defect's site. At a charge of +2, with one unpaired electron and 49% of the atoms' spin on one P, it has 1 S at 2.11 Å and 3 Zn at 2.38 to 2.51 Å, where S had 4 Zn at 2.33 Å (of which 1 Zn is now 3.80 Å away), and lies 0.9 Å off the site, and one S atom has moved 0.9 Å towards the defect's site.", "At a charge of +3 it can rearrange, but the best such structure that was found misses being stable by 0.77 eV where it comes nearest: it has 1 S at 1.98 Å and 1 Zn at 2.28 Å, where S had 4 Zn at 2.33 Å (of which 3 Zn are now 2.54 to 3.94 Å away), and lies 1.1 Å off the site, and one Zn atom has moved 1.1 Å off its site.", "The defect's own relaxation in HSE06 gained 0.08 eV at +3, 0.05 eV at +2, 0.04 eV at +1, 0.01 eV at 0 and 0.00 eV at −1.", "At a charge of 0 the defect can capture an electron from the conduction-band bottom, which frees 2.55 eV. The atoms then move, by 1.7 amu^½ Å in mass-weighted distance, and give 0.43 eV to phonons, so the emission peaks at 2.12 eV. Of that relaxation, 0.12 eV is the correction for the cell's size, mostly for the ions' polarisation beyond it. The motion and its forces are only those within the cell. By the forces that set off that motion, the phonons' mean energy is 33 meV, and so the Huang–Rhys factor is 13. That makes the band 0.28 eV wide at half its height in the cold, and 0.37 eV at 300 K. The two states' parabolas cross 2.6 eV up, which is the classical barrier to capture without light. Any error in HSE06's gap passes into these energies. Stiff modes rule the phonons' mean energy, so the Huang–Rhys factor is a lower bound. In our one test, HSE06 put the emission of C in GaN 0.6 eV too low.", "That near the valence-band top, and at so high a charge, (+2/+1) may not lie in the gap at all, given the error of the correction for the cell's size.", "HSE06 often makes so wide a gap too narrow, by a few tenths of an eV or, in the widest, by over 2 eV, so levels may lie further from one edge or both than is given, and one just inside the true gap may be missed.", "Another form of this crystal is 3 meV per atom lower, so this one may be unstable to a distortion that this supercell can't hold."]}, "run_times": {"this_property": ["Our DFT code, r²SCAN single point (4 atoms, 144 k-points): 4 s on 4 vCPUs (Intel Xeon 6975P-C).", "Our DFT code, HSE06 single point (4 atoms, 144 k-points): 5 s on 16 vCPUs (AMD EPYC).", "Our DFT code, r²SCAN single point with band energies (4 atoms, 320 k-points, bands at 4 k-points): 2 s on 4 vCPUs (AMD EPYC 9R45).", "Our DFT code, r²SCAN DFPT Γ-point phonons, permittivity and Born charges with their ground state (4 atoms, 245 k-points, further k-points of its own for the field's response): 39 s on 4 vCPUs (Intel Xeon Platinum 8488C).", "pydefect, finite-size charge corrections, 40 runs: 2 to 4 s each on 4 vCPUs, summing to 96 s.", "Its runs, timed or not, include those on the perfect crystal, and the semilocal search for the defect's structures."]}}